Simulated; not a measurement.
{"property": "local vibrational modes of a defect", "host": "bulk hexagonal BN", "formula": "BN", "defect": "N on a site of B paired with an interstitial H", "symbol": "N_B–H_i", "charge": "+1", "space_group_of_the_host": "P6_3/mmc", "series": ["Local modes of an interstitial H paired with another defect, in bulk hexagonal BN", "Local modes of N_B–H_i in bulk hexagonal BN, by charge", "Local modes of N_B–H_i(+1) across hosts"], "method": "Every value is calculated by DFT, and not measured, in the plane-wave PAW program VASP 6.6.1, and is in the meta-GGA r²SCAN unless it's under another method's name. The cell has 96 sites, on the measured lattice (Wyckoff, Crystal Structures, volume 1, 1963), with one mean-value k-point, a cutoff of 500 eV and the PAW files B_GW, H_GW and N_GW_new. Its charge has a uniform background, and its forces no correction for that. Each run began with a rough one in PBEsol, from neutral atoms, whose mismatch in charge can set off a BRMIX warning there. The form and spin that it starts from were the lowest at this charge in HSE06, in a search of many sites, shapes and spins in our DFT code, on an earlier build, in which this charge is stable for some Fermi levels. That leaves out states whose carrier spreads into the host's bands. Such a search misses a lower form in about 4% of cases. r²SCAN relaxed that start, and moved each light atom (H#2 and N#1) by ±0.02 Å along three axes. The other force constants began as the perfect supercell's in r²SCAN, with guessed springs for new bonds. Those that a local mode needs were then calculated, by further moves along it, until at least 95% of it lay along calculated moves. That analysis is by our own code. To compare methods, the screened hybrid HSE06 and the GGAs PBEsol and RPBE were each set to relax the defect in that cell, and to move it there along the highest of those modes, up to three (only the highest of a degenerate set), allowing for a small change in their shape. All keep that one lattice. Each method's own would change its values. A stretch's anharmonic levels solve Schrödinger's equation on r²SCAN's curve along that mode alone. That leaves out its coupling to bends, rotation and the neighbours' own motion, which matters most for H between two atoms or in a strong hydrogen bond. There is no dispersion term, spin–orbit coupling, temperature or zero-point expansion of the lattice.", "lab_check": "For modes of H, r²SCAN passed a check against 43 measured lines, mostly stretches, in Si, Ge, III–V and II–VI compounds and oxides. Taking the anharmonic fundamental where one is given, it was 3.3% off on average and 12% at worst, and its changes between defects in one host were 15% off, with the right sign in all 61 that were over 3%. Ten of those stretches have only a harmonic value, which was 5% too high on average. With the same anharmonic shifts, HSE06 was about 4% off (mostly too high), PBEsol 6% (mostly too low) and RPBE 3%. For modes of heavier atoms, r²SCAN passed a check against 45 measured lines in semiconductors, with none in an oxide. It found no mode for one. Its harmonic values of the rest were 2.0% off on average and 9% at worst, and its changes between defects in one host were 8% off, with the right sign in 269 of the 270 that were over 3%. HSE06 was about 2% off, and PBEsol and RPBE 3 to 4% too low. Over both H and heavier atoms, 45 isotope shifts were 4.6% off. Most of the measured lines were read in abstracts, reviews and tables, and no mode in a gap of the host's bands was among them.", "known_error": "In 95 defects in oxides, nitrides and other crystals with wide gaps, a cell of about twice this size changed local modes by 0.5% on average and 2.6% at most, but for one that relaxed otherwise. A 2×2×2 k-mesh changed those of about 120 defects by 0.2% on average and 3% at most. Harder PAW files at 950 eV changed 115 defects' modes by 0.5% on average and 7% at most. Moving every atom changed three defects' by at most 0.2%. A mode near a band's edge can count as local in one cell and not in another, and one can be missed if it's weakly localised, above all in a gap, or if it lies mostly on a displaced neighbour. Under 1,000 cm⁻¹ HSE06's values, which come from its forces, are now and then rough. ", "definitions": "A local mode here lies outside the perfect crystal's phonon bands (over 1% above their top, or in a gap and 2.5% clear of them), and has at least 30% of its kinetic energy on the light atoms and their neighbours. The defect's other atoms may have modes of their own, which are given apart, and only where they were calculated and lie over 2% above the bands. The point group is that of the atoms within about 3 Å of the defect, to 0.05 Å. Modes that it makes degenerate are given as one, at their mean, since the cell's shape and its k-points can split them, and can lower the point group too. Wavenumbers are harmonic unless they're called anharmonic, and are for each element's commonest isotope. Whether a mode shows in infrared absorption or Raman scattering isn't calculated. A light atom's force constants and own wavenumbers are with every other atom held, along its three principal axes, and aren't lines of a spectrum. Its quartiles are those of the wavenumbers among which its kinetic energy along that axis is shared once all atoms move. Inside the host's bands these are rough, since they rest mostly on the perfect crystal's force constants, and are no sharp lines. A small v is a vacancy.", "structure_in_r²SCAN": {"shape": "One N lies 0.36 Å from a 3-fold site of B, with 1 H at 1.05 Å and 3 N at 1.47 Å. One H lies between the sites, with 1 N at 1.05 Å. Those two atoms are 1.05 Å apart.", "point_group": "C3v", "atoms_Å": {"N#1": "0.000 0.000 0.000", "H#2": "-0.004 0.001 1.050", "N#3": "1.228 -0.708 -0.378", "N#4": "0.000 1.417 -0.381", "N#5": "-1.228 -0.710 -0.380", "N#6": "-0.015 0.000 2.907"}, "largest_force_left_eV/Å": 0.003}, "electrons_in_r²SCAN": {"net_spin_μB": 0, "least_gap_within_one_spin_at_the_k_point_eV": 5.05, "energies_of_other_net_spins_above_it_unrelaxed_eV": {"2 μB": 5.04}}, "top_of_the_host's_phonon_bands_in_r²SCAN": "1541 cm⁻¹, from the force constants of a perfect cell of 168 sites. Those lack the long-range field of the longest longitudinal optical waves, which may lie higher, or in a gap. Without that field a gap among the optical bands can also close, and a mode in it then isn't listed.", "local_modes": [{"r²SCAN_wavenumber_cm⁻¹": 2906, "degeneracy": 1, "lies": "89% above the host's phonon bands", "motion": "It mainly stretches N#1–H#2.", "shares_of_its_kinetic_energy": {"H#2": 0.92, "N#1": 0.08}, "moves_for_a_longest_of_1": {"N#1": "0.00 0.00 -0.08", "H#2": "0.00 0.00 1.00"}, "changes_of_bonds_with_those_moves": {"N#1–H#2": 1.08}, "direction_of_H#2's_move": "0° from the c axis", "isotopes_in_r²SCAN": [{"change": "D in place of H at H#2", "wavenumber_cm⁻¹": 2147, "shift_cm⁻¹": -759.4, "ratio_of_H's_to_D's": 1.354}, {"change": "¹⁵N in place of ¹⁴N at N#1", "wavenumber_cm⁻¹": 2898, "shift_cm⁻¹": -7.9}], "anharmonic_in_r²SCAN": {"fundamental_cm⁻¹": 2635, "change_from_the_harmonic_%": -9.3, "first_overtone_cm⁻¹": 4968, "fundamental_with_D_cm⁻¹": 2001, "ratio_of_H's_to_D's": 1.317, "change_in_N#1–H#2_in_Å_and_energy_in_eV": ["-0.282 2.562", "-0.141 0.424", "0.000 0.000", "0.141 0.203", "0.282 0.566", "0.423 0.894", "0.564 1.124", "0.706 1.274"], "notes": ["Of the terms that are left out, the neighbours' giving way to its mean pull would by itself lower it by roughly 3%."]}, "by_method_cm⁻¹": {"r²SCAN": 2906, "HSE06": 2990, "PBEsol": 2663, "RPBE": 2823}, "methods'_range_as_%_of_their_mean": 11.5}], "light_atoms_in_r²SCAN": [{"atom": "H#2", "neighbours_Å": {"N#1": 1.05}, "nearest_N_O_or_F_that_it_faces": "N#6, at 1.86 Å from it and 2.91 Å from N#1, with an angle of 180° at the H", "principal_axes": [{"axis": "0.00 0.00 1.00", "force_constant_eV/Å²": 28.8, "own_wavenumber_cm⁻¹": 2788, "quartiles_cm⁻¹": [2910, 2910, 2910]}, {"axis": "0.99 0.11 0.00", "force_constant_eV/Å²": 7.97, "own_wavenumber_cm⁻¹": 1467, "quartiles_cm⁻¹": [1520, 1530, 1530]}, {"axis": "-0.11 0.99 0.00", "force_constant_eV/Å²": 7.96, "own_wavenumber_cm⁻¹": 1465, "quartiles_cm⁻¹": [1510, 1520, 1520]}], "harmonic_zero_point_energy_saved_by_D_meV": 101}, {"atom": "N#1", "neighbours_Å": {"H#2": 1.05, "N#3": 1.467, "N#4": 1.467, "N#5": 1.469}, "principal_axes": [{"axis": "-0.01 0.00 1.00", "force_constant_eV/Å²": 60.5, "own_wavenumber_cm⁻¹": 1083, "quartiles_cm⁻¹": [640, 810, 830]}, {"axis": "-0.48 0.88 0.00", "force_constant_eV/Å²": 39.3, "own_wavenumber_cm⁻¹": 874, "quartiles_cm⁻¹": [630, 910, 930]}, {"axis": "0.88 0.48 0.01", "force_constant_eV/Å²": 39.1, "own_wavenumber_cm⁻¹": 871, "quartiles_cm⁻¹": [640, 910, 930]}]}], "bonds_by_method_Å": {"H#2···N#6": {"r²SCAN": 1.858, "HSE06": 1.86, "PBEsol": 1.783, "RPBE": 1.844}, "N#1–H#2": {"r²SCAN": 1.05, "HSE06": 1.045, "PBEsol": 1.075, "RPBE": 1.058}}, "host_crystal": {"primitive_cell_Å": ["2.5040 0.0000 0.0000", "-1.2520 2.1685 0.0000", "0.0000 0.0000 6.6610"], "supercell_matrices": {"96 sites": [[3, 0, 1], [-3, 0, 1], [-2, -4, -1]]}}, "run_times": ["r²SCAN relaxation, force constants and local modes, in VASP, in the small cell (97 atoms): 1,738 s on 16 vCPUs (AMD EPYC).", "HSE06 relaxation and displacements, in VASP, in the small cell (97 atoms): 1,518 s on 16 vCPUs (AMD EPYC).", "PBEsol relaxation and displacements, in VASP, in the small cell (97 atoms): 207 s on 16 vCPUs (AMD EPYC).", "RPBE relaxation and displacements, in VASP, in the small cell (97 atoms): 260 s on 16 vCPUs (AMD EPYC).", "r²SCAN single point at another spin, in VASP, in the small cell (97 atoms): 122 s on 16 vCPUs (AMD EPYC)."]}